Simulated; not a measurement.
{"formula": "Sr2Cr2O5N", "space_group": "P4/mmm", "property": "magnetocrystalline anisotropy and orbital moments", "method": {"name": "r²SCAN with spin–orbit coupling, by second variation with a local stand-in for r²SCAN's exchange–correlation kernel in the spins' response", "program": "dft", "known_error": "On 20 ferromagnetic metals in our tests, given their measured structures and orders, it had the measured easy direction for 15 and the anisotropy constant within a factor of two for 10, but another order can reverse its sign."}, "notes": ["These values belong to the calculated collinear order, which may well not be the real one, and another order would have others.", "The finest k-mesh has 2,000 points, with 128 empty bands and a smearing of 0.1 eV.", "In the calculated order, spins are parallel out to 3.60 Å, and opposed in 3/5 of the Cr–Cr pairs at 3.87 Å and in half at 5.29 Å. The real crystal's pattern can be another.", "An element's sites are numbered as they come in the structure.", "The remaining notes are on the crystal's structure and ground state.", "r²SCAN+U can choose the wrong magnetic order, or give one to a crystal that really has none."], "caution": "The crystal's structure or ground state is in some doubt; see the notes after the results.", "values": {"anisotropy_constant_MJ_per_m3": null}, "structure": {"cell": {"a": 3.872, "c": 7.47}, "sites": [["Sr", "1a", 0, 0, 0], ["Sr", "1b", 0, 0, 0.5], ["Cr", "2h", 0.5, 0.5, 0.2591], ["O", "1c", 0.5, 0.5, 0], ["O", "4i", 0, 0.5, 0.2525], ["N", "1d", 0.5, 0.5, 0.5]], "relaxed_in": "r²SCAN+U (U = 1 eV on Cr)", "starting_structure": "a calculated one from the Open Quantum Materials Database"}, "ground_state": {"method": "r²SCAN+U", "program": "dft", "energy_above_hull_meV_per_atom": 252, "magnetic_order": "antiferromagnetic", "kind_of_order_is_decided_in_this_method": false}, "notes_on_the_results": {"notes": ["None of the figures below is given as a value, since it is an oxide or a halide that comes out as a metal, which is often false and then spoils the anisotropy.", "Spin–orbit coupling is added to the collinear state by second variation. In r²SCAN the spin moments within atomic spheres are Cr ±1.41; O2 ±0.05 and 0.00; N ±0.50 μB. This calculation leaves out the U, so its moments and gap differ from the ground state's. The magnetic atoms are taken to be those of Cr.", "The easiest direction comes out as a. Spins along b cost 0.062 meV per magnetic atom more, and along c, the hardest, 0.078. The barrier between the first two is K = 0.176 MJ/m³, to within about 0.026 from the k-points and their smearing. The order has less symmetry than the crystal, and this is for the domain whose spins are reversed by the shortest step along b and kept by that along a.", "Orbital moments within atomic spheres, in second variation, with the spins along a and then along b, and positive where parallel to the atom's spin: Cr −0.024 and −0.020; O2 0.004 and 0.000 μB.", "The remaining notes are on the crystal's structure and ground state.", "The magnetic order is undecided, since the states that were compared may fill their orbitals differently.", "In its magnetic order, a distortion strains the crystal by up to 1.3%, which is averaged out in the structure that is given.", "The crystal comes out as a metal with its U, which suits insulators: a U favours moments, and an order of charges or orbitals that would open a gap can be missed."]}, "run_times": {"this_property": ["r²SCAN single point with force-theorem magnetic anisotropy, 2 runs (20 atoms, 250 k-points, spin-polarised): 78 s and 7.7 min (2,000-point k-mesh for the non-self-consistent bands) on 16 vCPUs (Intel Xeon).", "pymatgen, Ewald sums of magnetic dipoles: 1 s on 4 vCPUs (AMD EPYC).", "Together these used 2.4 vCPU-hours."]}}